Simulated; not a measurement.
{"formula": "La2MoO6", "space_group": "I4_1/acd", "property": "a calculation that gave no result", "of": {"calculation": "a core-hole calculation", "settings": {"element": "La"}}, "method": {"name": "a core-hole calculation in r²SCAN, for the crystal as relaxed in r²SCAN", "program": "VASP 6.6.1"}, "notes": ["The remaining notes are on the crystal's structure and ground state.", "In a wide-gap oxide of Ti, V, Nb, Ta, Mo or W, the gap in r²SCAN is typically 0 to 15% below the measured edge of absorption, by our tests."], "structure": {"origin_choice": 2, "cell": {"a": 5.8, "c": 32.116}, "sites": [["La", "16d", 0, 0.25, 0.0385], ["Mo", "8a", 0, 0.25, 0.375], ["O", "16e", 0.2439, 0, 0.25], ["O", "32g", 0.1667, 0.0816, 0.8398]], "relaxed_in": "r²SCAN", "starting_structure": "a calculated one from the Materials Project"}, "ground_state": {"method": "r²SCAN", "program": "our DFT code", "energy_above_hull_meV_per_atom": 0, "magnetic_order": "none"}, "notes_on_the_results": {"notes": ["It was stopped before it finished."]}, "run_times": {"this_calculation": ["VASP, r²SCAN ground state with its core levels (36 atoms, 100 k-points): 21 min on 16 vCPUs (AMD EPYC).", "VASP, r²SCAN ΔSCF core-level binding energy from a ground state and a core-hole run, unfinished (288 atoms, 9 k-points): 16 h on 16 vCPUs (AMD EPYC).", "Together these used 262 vCPU-hours."]}}